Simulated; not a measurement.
{"reaction": "YCp2(NMe2) → YCp2 + NMe2", "what": "Loss of NMe2 from bis(cyclopentadienyl)(dimethylamido)yttrium as a radical, in the gas", "ligands": {"Cp": "cyclopentadienyl", "NMe2": "dimethylamido"}, "about": "Each species is calculated as one uncharged molecule in vacuum, in its lowest form found, whatever its form in a real solid, liquid or vapour. Molecules are chosen to fill series, and some have never been made.", "series": ["Loss of NMe2 from MCp2(NMe2) as a radical, in the gas", "Loss of X from YCp2X as a radical, in the gas", "Loss of NMe2 from Y(NMe2)Z2 as a radical, in the gas"], "method": {"program": "The DFT code, in Gaussian basis sets, with all electrons and scalar relativity (X2C).", "structures": "Shapes, conformers and spins were searched with the learned potential OrbMol-v2. The lowest few of each spin were then relaxed in PBE0-D3(BJ), which also gave the harmonic vibrations. That used x2c-TZVPPall on C and H, and the energies' basis on other atoms.", "energies": "Single points on those structures, each with a search for lower electronic states, in x2c-TZVPPall (quadruple zeta from K on) with added diffuse functions, and with no counterpoise correction. Open shells are unrestricted, and so is a singlet where that lowers it. Each species has the spin that is lowest in ωB97M-V, which is the main method. ωB97M(2) is a double hybrid. Its second-order term can fail badly for a partly filled d shell, above all in the first row.", "CCSD(T)": "On restricted Hartree–Fock orbitals, in x2c-TZVPPall, plus MP2's change on going to x2c-QZVPPall with added diffuse functions. Hf to Hg instead have cc-pwCVTZ-PP and cc-pwCVQZ-PP, with core potentials. The valence is correlated, with any shells just under it, and the rest is frozen. It isn't extrapolated to a complete basis.", "thermal_terms": "An ideal gas at 1 bar, of rigid rotors with PBE0-D3(BJ)'s unscaled harmonic vibrations. The entropy of modes under about 100 cm⁻¹ is damped by Grimme's formula. Only one conformer counts, so entropies and free energies of floppy molecules are rough. All the methods share these terms, and the spin–orbit shift.", "charges_and_bond_orders": "Intrinsic charges and spin populations come from the DFT code's own form of intrinsic atomic orbitals, and bond orders are Wiberg–Mayer indices in similar orbitals.", "spin_orbit_coupling": "Its shift is that of self-consistent two-component PBE0, in a triple-zeta basis with spin–orbit core potentials on heavy atoms. A light degenerate radical has its first-order lowering instead, and a free F, Cl or Br atom has its hydride's shift plus that lowering (an atom's from the DFT code's built-in PBE atom)."}, "check_against_measurements": "This reaction counts as unchecked, as the check had too few cases like it. On 30 measured transition metals' bond enthalpies (nearly all to F, Cl or methyl, and none of them to Zr or Hf), ωB97M-V is off by a mean of 18 kJ/mol (4.8%), and passes the marks that were set beforehand.", "check_of_the_search": "Of 139 random reactions that were searched again, with 2.5 times the effort and other random starts, 0 of 263 species and 2 of 32 saddles came out over 4 kJ/mol lower. The largest fall in a barrier was 41 kJ/mol (13%). The reaction enthalpies moved by a mean of 0.1 kJ/mol (0.04%). That leaves out 1 whose repeat hadn't ended.", "doubts": ["Some of these results are doubtful; see the notes after them."], "products_less_reactants": {"enthalpy_at_298_K_kJ_per_mol": {"ωB97M-V": 359.0, "PBE0-D3(BJ)": 337.8, "r²SCAN-D4": 332.7, "ωB97M(2)": 353.9, "CCSD(T)": 362.8}, "agreement": "The 5 values agree on its sign. They span 30 kJ/mol, or 8% of ωB97M-V's.", "its_parts_kJ_per_mol": {"ωB97M-V electronic energy": 368.5, "spin–orbit shift": 0.0, "PBE0-D3(BJ) zero-point energy": -11.2, "heating to 298 K": 1.7}, "PBE0-D3(BJ)_entropy_at_298_K_J_per_mol_K": 201, "ωB97M-V_Gibbs_energy_at_1_bar_kJ_per_mol": {"298 K": 299, "500 K": 258, "700 K": 217}, "D3(BJ)_dispersion's_part_of_PBE0's_value_kJ_per_mol": 19.3}, "the_broken_bond_in_PBE0-D3(BJ)": {"ligand": "NMe2", "distances_Å": {"Y–N": 2.178}, "bond_order": 0.9, "relaxed_force_constant_N_per_m": 211, "ligand's_intrinsic_charge_e": -0.4, "ligand's_Bader_charge_e": -0.68, "electronic_energy_to_part_the_unrelaxed_fragments_kJ_per_mol": 352, "their_relaxation_afterwards_kJ_per_mol": {"the rest": -3, "the ligand": -3}}, "ceilings_on_the_rate": {"method": "A rough ceiling, as no path was searched: the equilibrium constant, times the rate at which the two products would rejoin if every collision of hard spheres 5 Å across did so, and at most kT/h. A barrier to rejoining, a change of spin or the need to line up makes the real rate lower, perhaps by powers of ten. It's the forward rate alone, in the high-pressure limit, so a small molecule at a reactor's pressure can be far slower, and a surface far faster. The rates aren't checked against measurements, and an error of 10 kJ/mol changes one 8-fold at 300 °C. The methods share their entropies, whose error can be tenfold too, and isn't in the spread.", "200 °C": {"log10_of_the_rate_per_s": {"ωB97M-V": -19.3, "PBE0-D3(BJ)": -16.9, "r²SCAN-D4": -16.3, "ωB97M(2)": -18.7, "CCSD(T)": -19.7}, "spread_across_methods_in_powers_of_ten": 3.3, "in_ωB97M-V": {"set_by": "the products' parting", "ΔH_kJ_per_mol": 357, "log10_of_the_prefactor_of_exp(−ΔH/RT)_per_s": 20.2}}, "300 °C": {"log10_of_the_rate_per_s": {"ωB97M-V": -12.4, "PBE0-D3(BJ)": -10.4, "r²SCAN-D4": -10.0, "ωB97M(2)": -11.9, "CCSD(T)": -12.7}, "spread_across_methods_in_powers_of_ten": 2.7, "in_ωB97M-V": {"set_by": "the products' parting", "ΔH_kJ_per_mol": 356, "log10_of_the_prefactor_of_exp(−ΔH/RT)_per_s": 20.1}}, "400 °C": {"log10_of_the_rate_per_s": {"ωB97M-V": -7.6, "PBE0-D3(BJ)": -5.9, "r²SCAN-D4": -5.5, "ωB97M(2)": -7.2, "CCSD(T)": -7.8}, "spread_across_methods_in_powers_of_ten": 2.3, "in_ωB97M-V": {"set_by": "the products' parting", "ΔH_kJ_per_mol": 355, "log10_of_the_prefactor_of_exp(−ΔH/RT)_per_s": 20.0}}}, "species": [{"species": "YCp2(NMe2)", "name": "bis(cyclopentadienyl)(dimethylamido)yttrium", "formula": "C12H16NY", "spin": "singlet", "starts_relaxed": {"by the learned potential": 32, "by DFT, until clearly higher": 1}, "in_PBE0-D3(BJ)": {"bonds_to_the_centre": [{"ligand": "Cp", "count": 2, "binds": "by 5 of its 5 possible donor atoms", "distances_Å": {"Y–C": [2.635, 2.635, 2.642, 2.642, 2.653]}, "sum_of_those_bonds'_orders": 0.99, "ligand's_intrinsic_charge_e": -0.43}, {"ligand": "NMe2", "count": 1, "distances_Å": {"Y–N": 2.178}, "bond_order": 0.9, "relaxed_force_constant_N_per_m": 211, "ligand's_intrinsic_charge_e": -0.4}], "angles_degrees": {"Cp–Y–Cp": [131], "Cp–Y–N": [114]}, "centre's_charge_e": {"intrinsic": 1.26, "Bader": 1.99}, "dipole_moment_D": 0.72, "highest_filled_level_eV": -5.47, "orbital_gap_eV": 4.27, "zero_point_energy_kJ_per_mol": 653.0, "entropy_at_298_K_J_per_mol_K": 503, "strongest_harmonic_infrared_bands_[cm⁻¹,km/mol]": [[792, 360], [989, 139], [1040, 72], [2943, 357], [2963, 123]], "atoms_Å": "Y 0.000 0.000 0.000; C 1.281 2.271 -0.426; C -0.009 2.642 0.012; C -0.136 2.270 1.365; C 1.064 1.648 1.760; C 1.944 1.655 0.652; H 1.684 2.430 -1.415; H -0.756 3.155 -0.578; H -1.004 2.428 1.987; H 1.286 1.266 2.746; H 2.954 1.271 0.643; C -1.043 -1.761 1.673; C -1.250 -2.296 0.382; C -2.170 -1.467 -0.288; C -2.534 -0.419 0.590; C -1.847 -0.612 1.804; H -0.406 -2.182 2.439; H -0.782 -3.182 -0.019; H -2.546 -1.613 -1.290; H -3.243 0.369 0.380; H -1.917 0.015 2.680; C 0.580 -1.967 -2.517; N 1.053 -0.880 -1.692; C 2.352 -0.486 -2.184; H -0.414 -2.301 -2.218; H 0.521 -1.677 -3.579; H 1.251 -2.840 -2.472; H 2.313 -0.143 -3.231; H 2.785 0.319 -1.590; H 3.066 -1.327 -2.161"}}, {"species": "YCp2", "name": "bis(cyclopentadienyl)yttrium", "formula": "C10H10Y", "spin": "doublet", "⟨S²⟩_in_ωB97M-V": 0.751, "starts_relaxed": {"by the learned potential": 32, "by DFT, until clearly higher": 3}, "in_PBE0-D3(BJ)": {"bonds_to_the_centre": [{"ligand": "Cp", "count": 2, "binds": "by 5 of its 5 possible donor atoms", "distances_Å": {"Y–C": [2.611, 2.612, 2.614, 2.622, 2.627]}, "sum_of_those_bonds'_orders": 1.11, "ligand's_intrinsic_charge_e": -0.4}], "angles_degrees": {"Cp–Y–Cp": [136]}, "centre's_charge_e": {"intrinsic": 0.79, "Bader": 1.38}, "centre's_intrinsic_spin_population": 0.97, "dipole_moment_D": 0.14, "highest_filled_level_eV": -3.43, "orbital_gap_eV": 1.95, "zero_point_energy_kJ_per_mol": 439.0, "entropy_at_298_K_J_per_mol_K": 425, "strongest_harmonic_infrared_bands_[cm⁻¹,km/mol]": [[788, 168], [795, 180], [851, 52], [1038, 49], [3229, 101]], "atoms_Å": "Y 0.000 0.000 0.000; C 0.299 0.209 -2.585; C 0.656 -1.117 -2.268; C 1.850 -1.074 -1.516; C 2.226 0.276 -1.367; C 1.263 1.071 -2.023; H -0.562 0.514 -3.163; H 0.127 -2.008 -2.573; H 2.388 -1.929 -1.133; H 3.102 0.641 -0.851; H 1.276 2.148 -2.100; C -2.515 0.608 -0.362; C -2.476 -0.087 0.864; C -1.775 0.711 1.792; C -1.385 1.902 1.142; C -1.846 1.837 -0.189; H -2.990 0.266 -1.269; H -2.919 -1.052 1.060; H -1.582 0.462 2.825; H -0.852 2.728 1.589; H -1.716 2.599 -0.943"}}, {"species": "NMe2", "name": "dimethylaminyl radical", "formula": "C2H6N", "smiles": "C[N]C", "spin": "doublet", "⟨S²⟩_in_ωB97M-V": 0.754}], "notes_on_the_results": {"doubts": ["The DFT code warned of YCp2 in CCSD(T) (large singles), so that method's value is less sure."]}, "run_times": ["search over shapes, conformers and spins, with the learned potential OrbMol-v2, 3 runs (9 to 30 atoms): 11 to 364 s each on 4 vCPUs (AMD EPYC).", "PBE0-D3(BJ) relaxations and vibrations, in the DFT code (30 atoms): 311 s on 16 vCPUs (AMD EPYC).", "single points in four functionals, with PBE0's charges and bond orders, in the DFT code (30 atoms): 216 s on 16 vCPUs (AMD EPYC).", "PBE0-D3(BJ) relaxations and vibrations, in the DFT code (21 atoms): 814 s on 8 vCPUs (AMD EPYC).", "single points in four functionals, with PBE0's charges and bond orders, in the DFT code (21 atoms): 491 s on 8 vCPUs (AMD EPYC).", "PBE0-D3(BJ) relaxations and vibrations, in the DFT code (9 atoms): 16 s on 4 vCPUs (AMD EPYC).", "single points in four functionals, with PBE0's charges and bond orders, in the DFT code (9 atoms): 31 s on 4 vCPUs (AMD EPYC).", "PBE0 single points without and with spin–orbit coupling, in the DFT code (30 atoms): 56 s on 16 vCPUs (Intel Xeon).", "CCSD(T) in a triple-zeta basis, and MP2 in a quadruple-zeta one, in the DFT code, 2 runs (21 to 30 atoms): 77 to 146 s each on one H200.", "PBE0 single points without and with spin–orbit coupling, in the DFT code (21 atoms): 301 s on 8 vCPUs (AMD EPYC).", "PBE0 single points without and with spin–orbit coupling, in the DFT code (9 atoms): 23 s on 4 vCPUs (AMD EPYC).", "CCSD(T) in a triple-zeta basis, and MP2 in a quadruple-zeta one, in the DFT code (9 atoms): 28 s on 8 vCPUs (AMD EPYC).", "PBE0-D3(BJ) single points of the two unrelaxed fragments, in the DFT code (21 atoms): 28 s on 8 vCPUs (AMD EPYC)."]}